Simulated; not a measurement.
{"formula": "BaNd2NiO5", "space_group": "Immm", "property": "electric field gradients and quadrupole couplings", "method": {"name": "r²SCAN+U (U = 2.4 eV on Ni)", "program": "our DFT code", "known_error": "In our tests on 74 crystals, none a known magnet or with a U, 83 quadrupole couplings lay typically 10% from the measured ones, but small ones can be far off, and in four salts with nearly degenerate d orbitals Fe's Mössbauer splittings were mostly 1.6 to 3 times too large."}, "notes": ["The gradients are for atoms at rest. Vzz is the tensor's principal value of largest size. A coupling is the size of eQVzz/h, for the isotope's tabulated quadrupole moment Q (Stone, IAEA, INDC(NDS)-0833, 2021). A site's number counts its element's sites in the structure's order.", "The gradient at Ni is less sure than the known error says. In our repeats of gradients over 0.3 × 10²¹ V/m² that passed our other checks, our DFT code's and VASP's sizes differed by over a quarter at 17 of 48 sites of Ni and 12 of 44 of Ir, against 4% of all others.", "The gradients are those of the magnetic state, whose order, uneven filling of the orbitals or slight distortion can give a site a gradient or an asymmetry that the structure's symmetry forbids. Where it makes a site's atoms differ, the largest is given. An NQR line leaves out the hyperfine field of that order, which would split it.", "Any hyperfine field from the 4f moments of Nd is left out.", "The remaining notes are on the crystal's structure and ground state.", "Nd is calculated as trivalent, with its 4f electrons held in the core, so their moment and levels are left out. Its PAW file is pslibrary's, regenerated with an added f projector that was set by agreement with VASP.", "In our tests on oxides of divalent Mn or Ni, the gap in r²SCAN with a U was mostly too narrow, by up to 1.8 eV.", "r²SCAN+U can choose the wrong magnetic order, or give one to a crystal that really has none."], "caution": "Some of these results are doubtful; see the notes after them.", "structure": {"cell": {"a": 3.837, "b": 5.942, "c": 11.739}, "sites": [["Ba", "2a", 0, 0, 0], ["Nd", "4j", 0.5, 0, 0.2975], ["Ni", "2c", 0.5, 0.5, 0], ["O", "2d", 0.5, 0, 0.5], ["O", "8l", 0, 0.2415, 0.3558]], "relaxed_in": "r²SCAN+U (U = 2.4 eV on Ni)", "starting_structure": "a measured one from the Crystallography Open Database"}, "values": {"sites": {"Ba": {"Vzz_1e21_V_per_m2": 9.86, "asymmetry": 0.91, "isotope": "137Ba", "quadrupole_coupling_size_MHz": 56.3, "highest_NQR_line_MHz": 31.8}, "Nd": {"Vzz_1e21_V_per_m2": null}, "Ni": {"Vzz_1e21_V_per_m2": -12.1, "asymmetry": 0.06, "isotope": "61Ni", "quadrupole_coupling_size_MHz": 47.2, "highest_NQR_line_MHz": 23.6}, "O1": {"Vzz_1e21_V_per_m2": 6.28, "asymmetry": 0.15, "Vzz_axis": "along a (towards a neighbouring Ni)", "isotope": "17O", "quadrupole_coupling_size_MHz": 3.89, "highest_NQR_line_MHz": 1.16}, "O2": {"Vzz_1e21_V_per_m2": -1.36, "asymmetry": 0.93, "Vzz_axis": "at 66° to its shortest bond (to Ni)", "isotope": "17O", "quadrupole_coupling_size_MHz": 0.841, "highest_NQR_line_MHz": 0.225}}}, "ground_state": {"method": "r²SCAN+U", "program": "our DFT code", "energy_above_hull_meV_per_atom": 0, "magnetic_order_without_4f_moments": "antiferromagnetic"}, "notes_on_the_results": {"notes": ["In 10²¹ V/m², Vzz comes out as −12.4 (asymmetry 0.42) at Nd. That isn't given as a value, since the 4f electrons are frozen as a round shell, which leaves out their own gradient.", "By Löwdin's projections, O1's p orbital along the axis of Vzz holds 1.65 electrons, and the two across it 1.74 each on average; O2's p orbital along the axis of Vzz holds 1.69 electrons, and the two across it 1.67 each on average. These counts move charge from anions to cations, so they compare only between sites with like neighbours, and to about 0.03 electron. In our tests an imbalance of under 0.2 electron followed the gradient poorly.", "Where the asymmetry is near 1, Vzz's sign and axis say little."]}, "run_times": {"this_property": ["Our DFT code, r²SCAN+U single point with electric field gradients (18 atoms, 160 k-points, spin-polarised): 16 s on 16 vCPUs (AMD EPYC).", "Our DFT code, r²SCAN+U single point (18 atoms, 160 k-points, spin-polarised): 31 s on 16 vCPUs (AMD EPYC).", "Together these used 13 vCPU-minutes."]}}